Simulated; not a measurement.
{"formula": "SrBiCoRuO6", "space_group": "Pc", "property": "relaxed structure and formation energy", "method": {"name": "r²SCAN+U (U = 2.3 eV on Co)", "program": "dft", "known_error": "On oxides and halides with a U in our tests, it missed measured formation enthalpies by 0.03 eV per atom and volumes by 1% on average. Its competing phases and elements may have used any of our builds. Put on one zero, their energies agreed within 0.13 meV per atom in nine of ten, but about one magnetic run in fifty ended in another state."}, "notes": ["A learned potential took the relaxation's first steps, and DFT finished it. No distortion of lower symmetry was looked for, except any that an order of spins or orbitals brings, so the crystal may be unstable against one.", "The values with spin–orbit coupling rest on a further run, with no atom moved and the spins started along c. All the others leave it out. In our tests on four compounds of Pb, formation energies lay 0.12 eV per atom below measured enthalpies on average without the coupling, and 0.03 below with it.", "The hull is built from a list of measured and predicted phases of these elements, in the same method. Most of those were relaxed by a learned potential and then loosely by DFT, which in a few left the potential's cell as it was.", "The energies of the metals with a U, and of O₂, F₂ and Cl₂, each have a shift that is fitted to measured formation enthalpies.", "A label such as O1 counts that element's sites, in the structure's order.", "Our list of phases has no other structure of this formula, so none was compared.", "The magnetic orders were compared without spin–orbit coupling, which is strong on Ru, and can change which is lowest.", "r²SCAN+U can choose the wrong magnetic order, or give one to a crystal that really has none."], "caution": "Some of these results are doubtful; see the notes after them.", "structure": {"cell": {"a": 5.672, "b": 5.564, "c": 9.691, "beta": 125.78}, "sites": [["Sr", "2a", 0, 0.2363, 0], ["Bi", "2a", 0.484, 0.2022, 0.4968], ["Co", "2a", 0.7478, 0.2644, 0.2493], ["Ru", "2a", 0.2445, 0.2584, 0.7467], ["O", "2a", 0.0314, 0.4689, 0.7906], ["O", "2a", 0.074, 0.0316, 0.2872], ["O", "2a", 0.4375, 0.4849, 0.2229], ["O", "2a", 0.4717, 0.0332, 0.7007], ["O", "2a", 0.559, 0.1964, 0.9913], ["O", "2a", 0.9258, 0.2382, 0.5075]], "relaxed_in": "r²SCAN+U (U = 2.3 eV on Co)", "before_relaxation": {"source": "a calculated one from the Materials Project", "space_group": "Pc", "cell": {"a": 5.695, "b": 5.652, "c": 9.68, "beta": 125.52}, "sites": [["Sr", "2a", 0, 0.226, 0], ["Bi", "2a", 0.4656, 0.2889, 0.5013], ["Co", "2a", 0.7461, 0.2473, 0.2499], ["Ru", "2a", 0.2504, 0.2475, 0.7508], ["O", "2a", 0.0469, 0.4846, 0.7996], ["O", "2a", 0.0904, 0.0289, 0.2995], ["O", "2a", 0.4324, 0.4942, 0.1991], ["O", "2a", 0.477, 0.0379, 0.7011], ["O", "2a", 0.5645, 0.2692, 0.9935], ["O", "2a", 0.9205, 0.2383, 0.5092]]}}, "values": {"formation_energy_eV_per_atom": -1.744, "energy_above_hull_meV_per_atom": 10, "band_gap_eV": 1.06, "gap_is_direct": false, "least_direct_gap_eV": 1.36, "density_g_per_cm3": 7.4, "volume_Å3_per_atom": 12.4, "magnetic_order": "antiferromagnetic", "kind_of_order_is_decided_in_this_method": true, "net_moment_μB_per_formula_unit": 0.0, "formation_energy_with_spin_orbit_eV_per_atom": -1.7, "band_gap_with_spin_orbit_eV": 1.02, "dimensions_of_bonding": 3, "is_polar": true, "nearest_neighbours_Å": {"Ru–O": 1.89, "Co–O": 2.04, "Bi–O": 2.22, "Sr–O": 2.46}, "neighbours": {"Sr": "12 O at 2.46 to 3.23 Å [distorted SrO₁₂ cuboctahedron]", "Bi": "7 O (4 at 2.22 to 2.45 and 3 at 2.82 to 2.96 Å) [3 more O at 3.10 to 3.13 Å]", "Co": "6 O at 2.04 to 2.13 Å [CoO₆ octahedron, angles 78 to 99°]", "Ru": "6 O at 1.89 to 2.03 Å [RuO₆ octahedron, angles 80 to 96°]", "O1 and O3": "1 Ru at 1.89 to 1.90 Å, 1 Co at 2.04 to 2.05 Å (Ru–O–Co 159 to 163°), 2 Sr (1 at 2.50 to 2.54 and 1 at 3.13 to 3.17 Å) and 2 Bi at 2.82 to 3.10 Å", "O2, O4 and O6": "1 Ru at 1.94 to 2.03 Å, 1 Co at 2.09 to 2.13 Å, 1 Bi at 2.22 to 2.45 Å and 2 Sr at 2.67 to 2.96 Å", "O5": "1 Ru at 1.99 Å, 1 Co at 2.10 Å, 1 Bi at 2.26 Å and 1 Sr at 2.46 Å"}, "shortest_distances_of_other_pairs_Å": {"Bi–Ru": 3.23, "Bi–Co": 3.27, "Sr–Ru": 3.37, "Sr–Co": 3.41, "Sr–Bi": 3.69, "Co–Ru": 3.88}, "lowest_mixture_of_other_formulas": [{"formula": "Sr3CoRu2O9", "space_group": "P-3m1", "share_of_atoms": 0.45, "formation_energy_eV_per_atom": -2.175, "structure_is_from": "Alexandria"}, {"formula": "SrBi3Ru4O14", "space_group": "C2", "share_of_atoms": 0.22, "formation_energy_eV_per_atom": -1.527, "structure_is_by_analogy": true}, {"formula": "Bi2O3", "space_group": "P2_1/c", "share_of_atoms": 0.175, "formation_energy_eV_per_atom": -1.373, "structure_is_from": "the Materials Project"}, {"formula": "Co3O4", "space_group": "Fd-3m", "share_of_atoms": 0.105, "formation_energy_eV_per_atom": -1.309, "structure_is_from": "the Materials Project"}, {"formula": "CoO", "space_group": "P6_3mc", "share_of_atoms": 0.05, "formation_energy_eV_per_atom": -1.233, "structure_is_from": "the Materials Project"}], "energy_above_that_mixture_meV_per_atom": 10}, "notes_on_the_results": {"notes": ["The crystal's relaxation moved far from the starting structure.", "Through its 12 O, Sr shares faces with 2 Bi, 4 Co and 4 Ru, edges with 4 Bi, and corners with 12 Sr. Through its 7 O, Bi shares faces with 2 Sr, edges with 4 Sr, 3 Co and 3 Ru, and corners with 2 Bi, 1 Co and 1 Ru. Through its 6 O, Co shares faces with 4 Sr, edges with 3 Bi, and corners with 1 Bi and 6 Ru. Through its 6 O, Ru shares faces with 4 Sr, edges with 3 Bi, and corners with 1 Bi and 6 Co.", "The formation energy is relative to fcc Sr (ferromagnetic in r²SCAN, unlike the real metal; the moments lower that metal by about 8 meV per Sr atom), rhombohedral Bi, Co's fitted energy, hcp Ru and O₂'s fitted energy.", "The CoO in the mixture lies 4 meV per atom below its usual form, which is in space group Fm-3m (COD 1533087).", "Occupations of the d shells' natural orbitals, out of 1 for each spin, with U = 2.3 eV on Co: Co, majority 1.00 × 3, 0.98 × 2 and minority 0.98, 0.97, 0.13, 0.12, 0.05.", "The electrons with a U may settle in several states, and this is the lowest that a search found in this cell.", "The band gap is indirect, from the zone-boundary point k = (0.5, 0.5, −0.5) to the zone-boundary point k = (0, 0, 0.5). The least direct gap lies at a point near k = (0.29, 0.05, −0.54). Here k is in the reciprocal axes of the conventional cell.", "The crystal has moments on Ru, which has no U, and in our tests on such compounds the gap in r²SCAN+U was typically a third of HSE06's."]}, "run_times": {"relaxation_and_ground_state": ["The learned potential PET-OMat, first guess at the structure, which DFT may not use (20 atoms): 14 s on 4 vCPUs (AMD EPYC).", "r²SCAN+U single point, 6 runs (20 atoms): from 23 s (24 k-points, spin-polarised, light settings) to 47 s (36 k-points, spin-polarised) on 4 vCPUs (AMD EPYC), summing to 3.6 min.", "r²SCAN+U single point, 31 runs (spin-polarised): from 17 s (20 atoms, 72 k-points, light settings) to 68 s (20 atoms, 160 k-points) on 16 vCPUs (AMD EPYC), summing to 17 min.", "r²SCAN+U search for the lowest filling of the orbitals, 2 runs (20 atoms, 12 k-points, spin-polarised, light settings): 61 s to 7.5 min each on 4 vCPUs (AMD EPYC).", "r²SCAN+U relaxation, 6 runs: from 19 s (20 atoms, 72 k-points, 7 steps) to 97 s (20 atoms, 72 k-points, spin-polarised, 10 steps) on 16 vCPUs (AMD EPYC), summing to 5.7 min.", "r²SCAN+U single point with band energies, 4 runs (20 atoms, spin-polarised): from 18 s (24 k-points, bands at 17 k-points) to 79 s (160 k-points, bands at 148 k-points) on 16 vCPUs (AMD EPYC), summing to 3.4 min.", "r²SCAN+U+SOC single point with band energies (20 atoms, 24 k-points, bands at 17 k-points): 61 s on 16 vCPUs (AMD EPYC).", "Together these used 8.1 vCPU-hours."]}}